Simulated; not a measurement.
{"formula": "Ca8Cu2Au", "space_group": "Cm", "property": "Bader charges", "method": {"name": "r²SCAN, with Bader's analysis of the density", "program": "our DFT code", "known_error": "In our tests on over 100 crystals, our DFT code's and VASP's mean charges of an element differed by 0.01 e in the median, and by about 0.3 e at most, in perchlorates, where our DFT code's match a calculation with all the electrons."}, "notes": ["Sites are numbered by element in the order of the structure's list, and are given only where an element's atoms differ by 0.05 e or more.", "A Bader charge is not an oxidation state: in a salt it's usually smaller, and in an alloy it also counts how the atoms share the space.", "Our own script averages the atoms' charges, and gives any maximum of the density on a bond between two like atoms of a non-metal or metalloid to those atoms.", "Electrons between the atoms, as in an electride, count as an atom's unless the density has a maximum there.", "The values leave out spin–orbit coupling."], "values": {"mean_charges_e": {"Ca": 1.04, "Cu": -2.75, "Au": -2.86}, "charges_of_unlike_sites_e": {"Ca1": 1.2, "Ca2": 1.2, "Ca3": 1.13, "Ca4": 0.85, "Ca5": 1.0}, "mean_basin_volumes_Å3": {"Ca": 22.7, "Cu": 57.0, "Au": 60.2}}, "structure": {"cell": {"a": 8.835, "b": 13.129, "c": 6.468, "beta": 108.35}, "sites": [["Ca", "2a", 0, 0, 0], ["Ca", "2a", 0.2845, 0, 0.6214], ["Ca", "4b", 0.1342, 0.2899, 0.7936], ["Ca", "4b", 0.3467, 0.3689, 0.396], ["Ca", "4b", 0.4298, 0.1343, 0.1898], ["Cu", "4b", 0.1477, 0.1859, 0.3278], ["Au", "2a", 0.6399, 0, 1.0073]], "relaxed_in": "r²SCAN", "starting_structure": "a calculated one from the Alexandria database"}, "ground_state": {"method": "r²SCAN", "program": "our DFT code", "energy_above_hull_meV_per_atom": 96, "magnetic_order": "none"}, "run_times": {"this_property": ["Our DFT code, r²SCAN single point with Bader charges (11 atoms, 270 k-points): 27 s on 16 vCPUs (AMD EPYC)."]}}